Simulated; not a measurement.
{"property": "binding of a point defect to a dislocation", "host": "CdTe", "host_structure": "zinc-blende", "dislocation": "Frank partial of interstitial type", "burgers_vector": "1/3⟨111⟩, 3.79 Å long", "line": "⟨110⟩", "fault_plane": "{111}", "core": "Cd core", "form": "a bonding that the learned potential proposed", "defect": "Hg in place of Cd", "series": ["Substitutes for Cd, and its vacancy, at the Frank partial of interstitial type (Cd core) in CdTe, by defect", "Hg in place of Cd at the dislocations of CdTe, by dislocation"], "definition": "The defect's energy in the perfect crystal less that at its best place found at the core, each over the same cell without it, so that a positive value means attraction. The defect is defined by the atoms added and removed, and may take any shape. The main value has the Fermi level 65% of the way up each method's own gap, which is about as near to the middle as the clean cores stay neutral in HSE06, and on each side the charge that HSE06 makes stable there, among those found. The cores' own bands keep their filling.", "cell": "A periodic cell of 624 atoms, 18.5 Å long along the line, has two straight dislocations of opposite sign, joined by a ribbon of extrinsic stacking fault. Each lies 24 Å from the nearest other, and the cell was strained to cancel its mean stress, except along the line. The two cores are chemically unlike, and can carry opposite charges, which shifts each one's electrostatic potential. One dislocation takes the defect.", "method": "Plane-wave PAW DFT in our DFT code, at 0 K, with no vibrations or spin–orbit coupling. Every run has a cutoff of 330 eV (the middle of its fade, and below the program's default for many elements), with our DFT code's larger frozen core for Cd and Te, and Gaussian smearing of 0.01 eV. r²SCAN relaxed the structures, at its own lattice. The values in HSE06 and a dielectric-dependent r²SCAN hybrid (13.3% exact exchange, which is 1/ε∞ in r²SCAN) are single points on those. Each supercell's energy follows our DFT code's search for lower electronic states, magnetic ones included. The reference is a perfect supercell of 576 atoms with the same length along the line. Forces are under 0.02 eV/Å, at the k-point (¼, ¼, ¼). Charged cells have Kumagai and Oba's correction, with r²SCAN's static permittivity (a mean of 10.7), and the two cells are aligned by the potential at the atoms farthest from the cores. A charge counts only where our own test finds its carriers bound to the defect, and not spread through the cell or along a core. A carrier that only a hybrid's own relaxation would trap is missed.", "search": "At the core the learned potential PET-MAD made 64 relaxations, from unlike sites and from random leaps. At each charge of the main search another learned potential relaxed 44 starts. DFT relaxed 29 structures: the lowest of those and some sites picked for their strain or bonding, and at other charges its own lowest and some with a bond opened. The perfect crystal was searched likewise, with 4 in DFT.", "known_errors": "This kind of calculation missed its small check against measurements. In Si, r²SCAN binds neutral O 44% and neutral B 90% more strongly than measured, and neutral Au 53% more weakly, though measurements average over sites. A weaker check of sites, mostly against images of nitride alloys, passed with 9 of 10: in eight cases in GaN, AlN and diamond (four from one experiment) r²SCAN puts the solute on the observed side of the core, as its size alone would, and in GaN it picks the dislocation that gathers more Al, but not the one that gathers more Mg. Binding energies in other hosts, and the charge levels, are unchecked. In 15 repeats, a cell with 1.8 times the atoms changed r²SCAN's binding by 0.025 eV (3%) on average, and by up to 0.08 eV (20%) for a charged dopant in GaAs. In 5, a longer line changed it by 0.016 eV (1%) on average. In 29 random cases, two searches from different seeds, one twice as wide and neither with exchanges of atoms, gave main values within 0.05 eV in 25. For a vacancy and an interstitial in SiC they differed by 0.6 and 0.7 eV (19 and 66%). In 6 cases the energy at some charge differed by over 0.1 eV, so the other charges and the levels are less sure. On 67 bindings in 14 semiconductors, r²SCAN in VASP differed by 0.024 eV (2%) on average, and at most by 0.18 eV (43%), for Cu in InP. That leaves out five in which VASP ended in another spin state, and those in which it gave no value. In 58 tests of r²SCAN, PBEsol and RPBE on small cells, these settings gave forces within 0.5% of those at 600 eV with the default cores.", "doubts": ["A charged defect's binding here includes the electrostatic potential of a charged line, which depends on the distance to the other core, and in a real crystal on its screening.", "Some of these results are doubtful; see the notes after them."], "charge": {"at_the_core": 2, "in_the_perfect_crystal": 0}, "binding_energy_eV": {"r²SCAN": 0.77, "HSE06": 0.76, "dielectric-dependent r²SCAN hybrid": 0.65}, "agreement": "All find attraction. They span 0.12 eV, or 17% of their mean size.", "by_charge": {"+2": {"r²SCAN at the core": "3 Cd + 3 Te at 3.07–3.83 Å, 0.0 μB", "r²SCAN in the perfect crystal": "leaves holes in a band"}, "+1": {"r²SCAN at the core": "3 Cd + 1 Te at 2.83–3.39 Å, 1.0 μB", "r²SCAN in the perfect crystal": "not calculated"}, "0": {"r²SCAN at the core": "2 Cd + 1 Te at 2.86–3.42 Å, 0.0 μB", "r²SCAN in the perfect crystal": "4 Te at 2.85 Å, 0.0 μB", "binding_eV": {"r²SCAN": 0.87, "HSE06": 0.71}}, "−2": {"r²SCAN at the core": "changes the other dislocation's bonds, probably by passing carriers to it", "r²SCAN in the perfect crystal": "leaves electrons in a band"}}, "charge_levels": {"about": "Transitions between the charges that count, in eV above the perfect crystal's valence edge, so with no shallow, hydrogen-like ones. HSE06 has only the charges that r²SCAN makes stable, or nearly so, in or near its gap, at the core or in the crystal. The core's are given only within the window in which the clean core stays neutral, as judged by the clean array's bands and by opening or forming a bond to trap two carriers, with like trials of one.", "r²SCAN": {"crystal's_gap": 1.17, "in_the_perfect_crystal": "none found", "window": [0.67, 1.15], "at_the_core": {"+2/0": 0.71}, "binding_eV_with_the_Fermi_level_at_the_window's_ends": [0.95, 0.87]}, "HSE06": {"crystal's_gap": 1.52, "in_the_perfect_crystal": "none found", "window": [0.93, 1.49], "at_the_core": {"+2/0": 1.01}, "binding_eV_with_the_Fermi_level_at_the_window's_ends": [0.87, 0.71]}}, "by_place": {"about": "r²SCAN's binding at each unlike place that it relaxed, with the charge 0 there and in the perfect crystal.", "columns": ["x from the core's middle (Å)", "y", "the clean site's volume (% over the crystal's)", "nearest atoms", "binding (eV)"], "rows": [[0.4, 0.2, -4.8, "2 Cd + 1 Te at 2.86–3.42 Å", 0.87], [0.4, 0.2, -5.1, "2 Cd + 1 Te at 2.86–3.42 Å", 0.86], [0.6, 1.2, -0.6, "1 Cd + 2 Te at 2.67–3.24 Å", 0.76], [0.6, 1.2, -0.8, "1 Cd + 2 Te at 2.67–3.23 Å", 0.76], [0.5, 0.0, -5.1, "3 Cd + 1 Te at 2.74–3.22 Å", 0.14], [-1.8, -4.7, 5.4, "4 Te at 2.86–2.96 Å", 0.01], [-11.4, -11.7, 0.2, "4 Te at 2.85 Å", 0.0, "between the dislocations"], [3.8, -2.2, -6.7, "4 Te at 2.80–2.85 Å", -0.01], [0.8, 1.1, -0.6, "1 Cd + 2 Te at 2.72–3.30 Å", -0.14]]}, "structures_in_r²SCAN": {"about": "Of the main states. Atoms are given in Å from the guest, with z along the line, and at the core y normal to {111}. The crystal's nearest neighbours are 2.84 Å apart. A Löwdin charge depends on its basis, and suits only a comparison of the two places.", "clean_core": {"period_ang": 4.64, "in_9.27_ang_of_line": {"rings_of_3_4_5_or_7_atoms": {"5": 2, "7": 4}, "atoms_without_their_four_usual_neighbours": {"Cd bonded to 1 Cd and 2 Te": 4}}, "shortest_and_longest_bonds_ang": {"Cd–Te": [2.79, 2.97], "Cd–Cd": [2.66, 2.66]}, "least_and_greatest_bond_angle_deg": [76, 154]}, "at_the_core": {"ang_from_the_core's_middle": 0.5, "side": "level with its middle", "clean_site's_Voronoi_volume_percent_over_the_crystal's": -5.1, "clean_site's_neighbours": {"Cd": 1, "Te": 2}, "electron's_potential_energy_at_the_clean_site_over_the_far_atoms'_eV": 0.15, "nearest_atoms": "3 Cd + 3 Te at 3.07–3.83 Å", "ang_off_its_site": 1.23, "host_atoms_that_moved_over_0.3_bonds": 3, "Lowdin_charge_e": 0.15, "moment_added_to_the_cell_muB": 0.0, "charge_correction_eV": 0.22, "atoms": ["Hg 0.00 0.00 0.00", "Cd 0.61 0.74 2.91", "Cd 0.61 0.72 -2.97", "Te 1.59 -3.07 -0.03", "Cd -3.42 -0.67 0.01", "Te -2.18 -1.97 -2.39", "Te -2.22 -1.99 2.40", "Te 3.28 0.17 2.30", "Te 3.28 0.17 -2.37", "Cd -1.31 3.88 -0.01", "Te 0.22 3.40 -2.34", "Te 0.22 3.43 2.33", "Te -3.65 2.24 0.00", "Cd 4.44 1.22 -0.03", "Cd 3.25 -2.65 2.14", "Cd 3.27 -2.64 -2.19", "Cd -0.34 -1.44 4.56", "Cd -0.35 -1.45 -4.62"]}, "in_the_perfect_crystal": {"nearest_atoms": "4 Te at 2.85 Å", "ang_off_its_site": 0.0, "host_atoms_that_moved_over_0.3_bonds": 0, "Lowdin_charge_e": 1.0, "moment_added_to_the_cell_muB": 0.0, "relaxation_volume_from_the_cell's_pressure_ang3": 0.5, "atoms": ["Hg 0.00 0.00 0.00", "Te 1.34 -0.95 2.33", "Te 1.34 -0.95 -2.33", "Te 0.00 2.85 0.00", "Te -2.69 -0.95 0.00", "Cd 1.33 -3.79 -2.32", "Cd 4.01 0.00 -2.32", "Cd 1.34 -3.79 2.32", "Cd 4.02 0.00 2.32", "Cd -2.68 -3.78 0.00", "Cd 2.67 3.79 0.00", "Cd -0.01 0.00 4.64", "Cd -0.01 0.00 -4.64", "Cd -1.34 3.79 2.32", "Cd -4.02 0.00 2.32", "Cd -1.34 3.79 -2.32", "Cd -4.02 0.00 -2.32"]}}, "notes_on_the_results": {"doubts": ["Atoms over two bonds from the defect moved by up to 2.3 Å, so the core has shifted or been rebuilt, and the value holds for one defect in each 19 Å of line."]}, "run_times": ["r²SCAN relaxation of the host alone in the dipole's cell, with a search for lower electronic states, in our DFT code (624 atoms): 90 s on one H100.", "a search of a defect's sites and shapes, with the learned potential PET-MAD, 2 runs (576 to 624 atoms): 201 to 290 s each on 16 vCPUs (AMD EPYC, AMD EPYC 9755).", "r²SCAN relaxation of the defect in the dipole's cell, with a search for lower electronic states, in our DFT code, 29 runs (624 atoms): 87 to 563 s each on one H100.", "relaxations with a learned potential, and not DFT, 7 runs (576 to 624 atoms): 4 to 17 s each on one shared H100.", "r²SCAN relaxation of the host after the guest has left, in the dipole's cell, with a search for lower electronic states, in our DFT code, 6 runs (624 atoms): 129 to 169 s each on one H100.", "HSE06 single point of the defect in the dipole's cell, with a search for lower electronic states, in our DFT code, 2 runs (624 atoms): 193 to 197 s each on one H100.", "HSE06 single point of the host alone in the dipole's cell, with a search for lower electronic states, in our DFT code (624 atoms): 216 s on one H100.", "r²SCAN relaxation of carriers that the clean core traps, in the dipole's cell, with a search for lower electronic states, in our DFT code, 7 runs (624 atoms): 167 to 563 s each on one H100.", "HSE06 single point of carriers that the clean core traps, in the dipole's cell, with a search for lower electronic states, in our DFT code, 2 runs (624 atoms): 215 to 216 s each on one H100.", "dielectric-dependent r²SCAN hybrid single point of the defect in the dipole's cell, with a search for lower electronic states, in our DFT code (624 atoms): 319 s on one H100.", "dielectric-dependent r²SCAN hybrid single point of the host alone in the dipole's cell, with a search for lower electronic states, in our DFT code (624 atoms): 301 s on one H100.", "r²SCAN relaxation of the host alone in the perfect supercell, with a search for lower electronic states, in our DFT code (576 atoms): 61 s on one H100.", "r²SCAN relaxation of the defect in the perfect supercell, with a search for lower electronic states, in our DFT code, 4 runs (576 atoms): 65 to 92 s each on one H100.", "HSE06 single point of the defect in the perfect supercell, with a search for lower electronic states, in our DFT code (576 atoms): 183 s on one H100.", "HSE06 single point of the host alone in the perfect supercell, with a search for lower electronic states, in our DFT code (576 atoms): 135 s on one H200.", "dielectric-dependent r²SCAN hybrid single point of the defect in the perfect supercell, with a search for lower electronic states, in our DFT code (576 atoms): 255 s on one H100.", "dielectric-dependent r²SCAN hybrid single point of the host alone in the perfect supercell, with a search for lower electronic states, in our DFT code (576 atoms): 201 s on one H200."]}